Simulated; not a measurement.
{"formula": "Hg2ZnSe3", "space_group": "Cc", "property": "lattice thermal conductivity", "of": {"temperature_K": 300}, "method": {"name": "the phonons' Boltzmann equation with three-phonon, four-phonon and isotope scattering but none by electrons, and wave-like tunnelling between branches, on forces from r²SCAN+rVV10", "program": "The DFT code, phono3py 4.13 and FourPhonon 1.3, with our own scripts for the force constants", "known_error": "In our tests near 300 K, some in PBEsol, crystals that were too anharmonic for this method or had imaginary modes came out at 0.3 to 4 times the measured value."}, "notes": ["Hg and Zn are ordered here on sites with like surroundings, over which a real sample may mix them at random. The conductivity is the ordered model's. Scattering by disorder is left out, so the disordered alloy's may be several times lower, above all where it mixes unlike masses.", "An element's sites are numbered in the order in which the structure lists them.", "The supercells' electrons are smeared by 0.2 eV, which weakens any anomaly that comes from the Fermi surface.", "Wavevectors q are in the reciprocal axes of the conventional cell.", "The values leave out spin–orbit coupling."], "caution": "Some of these results are doubtful; see the notes after them.", "values": {"conductivity_W_per_m_K": null}, "structure": {"cell": {"a": 7.29, "b": 12.711, "c": 7.276, "beta": 109.05}, "sites": [["Hg", "4a", 0, 0.0847, 0], ["Hg", "4a", 0.0058, 0.2569, 0.5009], ["Zn", "4a", 0.0007, 0.4203, -0.0008], ["Se", "4a", 0.1147, 0.4287, 0.3566], ["Se", "4a", 0.1213, 0.2623, 0.8863], ["Se", "4a", 0.1468, 0.0852, 0.3861]], "relaxed_in": "r²SCAN+rVV10", "starting_structure": "a calculated one from the Alexandria database"}, "ground_state": {"method": "r²SCAN+rVV10", "program": "dft", "energy_above_hull_meV_per_atom": 23, "magnetic_order": "none"}, "notes_on_the_results": {"notes": ["The conductivity isn't settled, since at 300 K the calculated widths of its phonons are on average 8.1% of their frequencies, and we trust this perturbation theory only up to 8%. Without four-phonon scattering, whose calculated rates are unsure once they are so high, the mean width would be 4.6%. The fitted force constants give no imaginary phonon.", "The solution itself came to 0.41 W/(m K), as a mean over directions. That and the figures below may be far off, and count as no values. In our tests, crystals that were too anharmonic mostly came out at 0.4 to 0.9 times their measured conductivities, but CuI at 4 times. The force constants were fitted to the forces in 142 randomly displaced supercells, without the long-range forces of Born charges, which need a gap.", "By direction, the solution came to 0.40 W/(m K) along a, 0.33 along b and 0.50 along c.", "In r²SCAN+rVV10 the crystal has no gap, or one of under 0.1 eV. Heat that electrons carry, which is most of a good metal's, is left out, and so is their scattering of phonons. In our test, InAs, InSb and black phosphorus, whose calculated gaps are under 0.1 eV, came within 13% of their measured conductivities. Cu, TiC and θ-TaN came within 15% of the lattice's part in published calculations that have that scattering, but W was 4 times as high. Al was about 2 to 3.5 times as high as published even without it. TiN, HfN, TaC and NbC, which were checked for their high values, were 4 to 9 times as high as published lattice parts.", "The heat capacity is 1.51 MJ/(m³ K). In displacements as large as classical thermal motion's, the cubic forces are 25% of the harmonic ones. The strongest bonds set that figure, which says little of a loosely held atom. Over all the modes, most of which carry little heat, the phonons' widths are on average 8.1% of their frequencies, and would be 4.6% without four-phonon scattering. Four-phonon collisions make 42% of the scattering of those that carry the heat.", "Half of the heat is carried by phonons below 24 cm⁻¹, and nine tenths below 86, in a spectrum that reaches 216. Half is carried by free paths of over 5.3 nm, in modes that hold 0.86% of the heat capacity. Half is carried by phonons that are faster than 1.4 km/s, and half by those that live longer than 2.9 ps. These medians follow whichever modes still carry the heat, so more scattering can raise them.", "By frequency, in steps of 10 cm⁻¹ from zero, the shares of the heat are 19, 29, 6, 5, 3, 5, 7, 11, 7 and 4%, with 4% above 100. By branch, counted from the lowest at each wavevector, the first 6 carry 24, 22, 3, 1, 1 and 2%, and the other 30 together 48%.", "These are the 8 modes with the largest shares of the heat on this mesh of 810 wavevectors, each with its number of equivalent wavevectors, its frequency, speed and lifetime, and their joint share: branch 2 at q = (1/9, 0, 0), ×2, 7 cm⁻¹, 1.5 km/s, 76 ps, 3.6%; branch 1 at q = (1/9, 1/5, 0), ×4, 10 cm⁻¹, 1.6 km/s, 37 ps, 3.2%; branch 1 at q = (0, 1/5, 1/9), ×4, 10 cm⁻¹, 1.6 km/s, 30 ps, 2.6%; branch 2 at q = (0, 0, 1/9), ×2, 7 cm⁻¹, 1.4 km/s, 69 ps, 2.6%; branch 2 at q = (1/9, 0, −1/9), ×2, 10 cm⁻¹, 1.6 km/s, 51 ps, 2.6%; branch 1 at q = (0, 0, 1/9), ×2, 7 cm⁻¹, 1.4 km/s, 58 ps, 2.3%; branch 2 at q = (1/9, 1/5, −1/9), ×4, 11 cm⁻¹, 1.4 km/s, 33 ps, 2.1%; branch 2 at q = (0, 1/5, 0), ×2, 9 cm⁻¹, 1.6 km/s, 40 ps, 2.0%. The modes nearest Γ also stand for the longer waves that the mesh misses, so their shares, and those of the lowest frequencies, depend on the mesh. The four-phonon rates are sampled at random, so the lifetime and share of a mode that is scattered mostly that way can be far off.", "It would be 84% higher without four-phonon scattering, the same with one isotope of each element, and the same by relaxation times, which treat every collision as resisting the flow. The rise without four-phonon scattering is more than those collisions' share suggests, partly since it rests on modes with little other scattering, which are sampled coarsely. Tunnelling between modes gives 30% of it, or 0.13 W/(m K), which is left out of the shares of the heat above. Our own correction for the longest sound waves, which phono3py's mesh samples poorly, gives 10% of the conductivity. In grains of 100 nm, whose walls scatter every phonon, it is 0.36 W/(m K), or 88% as much. That includes 0.13 W/(m K) of tunnelling, which was calculated again with the walls' scattering added to the modes' widths. Of the heat in those grains, tunnelling aside, half is carried below 38 cm⁻¹ and nine tenths below 89, and the lowest three branches carry 39%. With tunnelling, the conductivity within such a grain is 0.34 W/(m K) along a, 0.30 along b and 0.44 along c. Tunnelling isn't calculated again for the mean values without four-phonon scattering and with one isotope of each element, but is held at 0.13 W/(m K).", "By the fitted force constants, the lowest optical mode at Γ is 19 cm⁻¹, with 81% of its kinetic energy on Hg (41% on Hg2 and 40% on Hg1) and 18% on Se; and the lowest mode of the waves that double the cell, at q = (1/2, 1/2, 1/2), is 16 cm⁻¹, with 83% of its kinetic energy on Hg (56% on Hg1 and 27% on Hg2) and 16% on Se. Under 40 cm⁻¹ the fit can be off by tens of cm⁻¹, and can hide a weak instability. A mode can be low because its atoms are heavy, so these shares needn't show which atom is held most loosely.", "At 300 K its phonons are strongly damped. Heat then also shifts their frequencies, which is left out, and can change the value by a third or more.", "A separate calculation of its harmonic spectrum, by frozen waves, found no imaginary mode at its own wavevectors.", "The remaining notes are on the crystal's structure and ground state.", "The ground state's bands, in r²SCAN+rVV10, touch or overlap only slightly, and that functional can close a real gap."]}, "run_times": {"this_property": ["Drawing of randomly displaced supercells: 2 s on 4 vCPUs (AMD EPYC).", "r²SCAN+rVV10 single point, 136 runs: from 47 s (36 atoms, 16 k-points) to 14 min (60 atoms, 16 k-points) on 4 vCPUs, summing to 6.1 h.", "r²SCAN+rVV10 single point, 4 runs: from 77 s (36 atoms, 60 k-points) to 2.0 min (60 atoms, 24 k-points) on 16 vCPUs, summing to 6.0 min.", "r²SCAN+rVV10 single point, 6 runs: from 4 s (36 atoms, 60 k-points) to 5 s (60 atoms, 36 k-points) on one H100 GPU, summing to 28 s.", "phono3py and FourPhonon, phonon Boltzmann transport with three-phonon scattering and randomly sampled four-phonon processes, after a fit of force constants to given forces (12 atoms, 810 three-phonon q-points): 8.1 min on 16 vCPUs (AMD EPYC).", "Together these used 28 vCPU-hours and 28 s of an H100."]}}